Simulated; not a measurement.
{"material": "amorphous La₅₀Nb₁₉Si₁₇Bi₁₄ oxide", "nominal_atomic_percent": {"Bi": 5.05, "La": 18.02, "Nb": 6.85, "O": 63.96, "Si": 6.13}, "how_its_cells_were_made": "The learned potential PET-MAD-S 1.6 cooled 6 melts of about 100 atoms (starting temperature 3400 to 4300 K) at 75 to 94 K/ps, with its pressure corrected to DFT's, to 45% of their starting temperature, and then to 300 K in a few ps. VASP, in r²SCAN+rVV10 without spin, then relaxed each glass's atoms and volume at 0 K. Springs kept the hot anions from pairing. So fast a quench leaves more disorder than a real glass has, and the composition may really crystallise or unmix.", "cell": "Number 5 of 6. One cell's values scatter about the glass's.", "atoms_in_the_cell": {"Bi": 5, "La": 18, "Nb": 7, "O": 64, "Si": 6}, "structure": {"method": "A learned potential's quench, last relaxed in r²SCAN+rVV10 by our DFT code.", "cubic_cell_side_angstrom": 11.432, "positions_angstrom": {"Bi": [[8.33, 7.59, 7.97], [10.06, 10.99, 5.96], [5.49, 9.89, 10.89], [7.16, 11.38, 7.96], [0.29, 6.47, 2.22]], "La": [[4.13, 7.48, 1.7], [3.46, 0.8, 2.17], [1.55, 1.52, 6.0], [0.53, 10.05, 2.63], [0.16, 2.41, 2.68], [4.35, 6.67, 7.86], [6.32, 6.29, 4.67], [10.0, 4.53, 10.12], [8.14, 8.47, 1.22], [2.91, 4.23, 0.23], [0.83, 8.27, 6.94], [6.68, 1.93, 11.43], [8.48, 4.42, 2.3], [2.58, 5.18, 4.6], [6.45, 10.29, 4.18], [3.97, 1.95, 9.02], [10.45, 4.91, 5.71], [1.98, 10.08, 10.43]], "Nb": [[6.51, 5.77, 11.14], [7.17, 4.17, 8.04], [7.98, 2.37, 5.21], [1.61, 4.71, 8.27], [3.58, 10.2, 7.27], [0.29, 1.71, 9.75], [9.35, 8.05, 4.53]], "O": [[5.94, 9.02, 1.37], [0.4, 8.14, 9.31], [10.3, 6.67, 11.13], [8.53, 5.55, 8.47], [11.01, 9.29, 5.03], [11.41, 1.89, 7.95], [6.76, 3.67, 4.06], [3.93, 10.94, 8.98], [0.41, 6.37, 4.39], [8.01, 3.04, 9.1], [4.72, 5.87, 0.1], [8.1, 4.02, 6.28], [9.66, 9.1, 10.44], [10.73, 4.58, 1.89], [11.16, 4.98, 8.04], [4.86, 8.12, 4.0], [7.59, 8.26, 3.77], [11.18, 11.21, 9.97], [4.26, 2.88, 4.63], [0.43, 8.7, 0.44], [1.93, 10.98, 1.12], [6.2, 1.26, 5.21], [4.07, 10.58, 3.93], [8.48, 9.66, 5.61], [9.48, 3.03, 4.3], [5.96, 5.13, 9.15], [7.06, 6.29, 1.54], [1.32, 0.68, 3.86], [5.31, 10.0, 6.55], [8.41, 0.65, 4.11], [3.07, 8.63, 8.21], [1.91, 6.09, 6.91], [8.94, 6.14, 4.19], [1.71, 10.77, 7.03], [3.91, 1.06, 6.57], [4.99, 0.22, 0.39], [2.52, 3.33, 7.42], [7.73, 4.29, 11.42], [3.75, 8.81, 11.2], [4.45, 5.73, 5.85], [0.87, 3.52, 4.86], [9.83, 7.29, 6.4], [10.34, 0.34, 2.33], [1.03, 3.7, 9.96], [2.2, 2.73, 1.8], [2.46, 8.6, 3.09], [7.84, 10.82, 1.94], [5.33, 2.5, 2.16], [2.88, 5.49, 9.39], [8.37, 2.05, 1.83], [2.04, 1.18, 10.17], [2.9, 8.84, 5.69], [8.48, 11.28, 9.66], [10.01, 8.41, 2.79], [4.72, 5.0, 3.14], [6.12, 1.13, 9.21], [4.73, 3.04, 10.85], [7.15, 7.36, 10.47], [2.29, 5.78, 2.04], [8.44, 1.33, 6.73], [5.65, 3.04, 7.06], [6.68, 6.94, 6.9], [10.04, 10.01, 7.91], [10.42, 2.35, 10.91]], "Si": [[9.85, 10.44, 9.48], [8.76, 0.61, 2.47], [4.98, 2.07, 5.91], [10.98, 8.06, 10.68], [5.25, 3.5, 3.39], [3.52, 9.07, 4.23]]}}, "density": {"method": "The volume that VASP's r²SCAN+rVV10 gave after the learned potential's quench.", "known_error": "It was 4% from the measured density (root mean square) in 45 oxide glasses and dense films.", "g_per_cm3": 5.99}, "thermal_conductivity": {"method": "Calculated by the harmonic theory of Allen and Feldman, in r²SCAN+rVV10 without spin, by our plane-wave PAW DFT code. That relaxed the cell's atoms again at its volume, to 0.003 eV/Å, and found its force constants by perturbation theory, at 500 eV and Γ. They were interpolated to 4×4×4 wavevectors, with the long-ranged forces of the Born charges. A mode's diffusivity sums its couplings to the others by the heat flux, and we gave that sum's delta function a Gaussian's standard deviation of 0.95 meV, which is four spacings of the lower half of the modes. The modes have Bose–Einstein statistics, and the structure is frozen at every temperature. Anharmonicity, the long free paths of sound waves, any electrons' heat and a film's interfaces are left out.", "known_error": "It usually reads low, and it failed its check on films. For about 55 bulk oxide glasses at room temperature, it gave a median 0.8 of the measured value, and 0.65 to 1.1 for eight in ten. About a quarter of those were measured as diffusivities, which we multiplied by our own heat capacities. For 19 oxide and nitride films the median was 0.8 too, but that range was 0.5 to 1.6, and it predicted the changes between one laboratory's films no better than assuming none. In–Zn and In–Ga–Zn oxides read 0.45 to 0.75, and no oxide of Hf or Zr could be checked. Other temperatures are nearly unchecked, and the cold values can be much lower still, as Si₃N₄'s was at 100 K.", "at_300_k_w_per_m_k": 0.62, "along_x_y_and_z_at_300_k_w_per_m_k": [0.631, 0.632, 0.596], "by_temperature_w_per_m_k": {"100 K": 0.36, "150 K": 0.464, "200 K": 0.536, "250 K": 0.585, "300 K": 0.62, "400 K": 0.662, "500 K": 0.686, "600 K": 0.7}}, "dielectric_response": {"method": "Perturbation theory in r²SCAN+rVV10 by our DFT code, on a shifted 2×2×2 mesh, with the ions' part from the harmonic modes at Γ. One soft mode can dominate that part in a cell.", "known_error": "These weren't themselves checked against measurements. In 356 oxide cells both constants were a median 2% above those of a method in VASP, whose static constant erred by about 25% against measured oxides. That one was 1.6 to 1.8 times too high for five of nine films with much La or Zr, and only 0.4 to 0.6 of the four highest measured constants, those of Nb₂O₅, SrTa₂O₆, LaLuO₃ and a bismuth borate.", "electronic_dielectric_constant": 4.18, "static_dielectric_constant": 21.6, "mean_born_charges_e": {"Bi": 3.6, "La": 4.23, "Nb": 5.24, "O": -2.36, "Si": 3.41}}, "run_times": ["r²SCAN+rVV10 relaxation, perturbation theory with a field and Allen–Feldman sums in our DFT code (100 atoms): 673 s on 16 vCPUs (AMD EPYC)."]}